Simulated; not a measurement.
{"formula": "Np2O5Cl4", "space_group": "P-1", "property": "Bader charges", "method": {"name": "r²SCAN+rVV10, with Bader's analysis of the density", "program": "our DFT code", "known_error": "In our tests on over 100 crystals, our DFT code's and VASP's mean charges of an element differed by 0.01 e in the median, and by about 0.3 e at most, in perchlorates, where our DFT code's match a calculation with all the electrons."}, "notes": ["Sites are numbered by element in the order of the structure's list, and are given only where an element's atoms differ by 0.05 e or more.", "A Bader charge is not an oxidation state: in a salt it's usually smaller, and in an alloy it also counts how the atoms share the space.", "Our own script averages the atoms' charges, and gives any maximum of the density on a bond between two like atoms of a non-metal or metalloid to those atoms.", "The values leave out spin–orbit coupling.", "The remaining notes are on the crystal's structure and ground state.", "Where empty 5f levels set the gap, that in r²SCAN+rVV10 can be far narrower than a hybrid functional's, and we haven't tested it against measurement.", "With spin–orbit coupling a gap in r²SCAN+rVV10 is usually too narrow, so it needn't be nearer the real one than the gap without."], "caution": "The crystal's structure or ground state is in some doubt; see the notes after the results.", "structure": {"cell": {"a": 5.128, "b": 6.628, "c": 7.659, "alpha": 71.84, "beta": 77.55, "gamma": 85.03}, "sites": [["Np", "2i", 0.091, 0.8927, 0.2639], ["O", "1a", 0, 0, 0], ["O", "2i", 0.194, 0.2585, 0.6407], ["O", "2i", 0.3741, 0.047, 0.191], ["Cl", "2i", 0.1864, 0.792, 0.616], ["Cl", "2i", 0.3479, 0.5813, 0.1893]], "relaxed_in": "r²SCAN+rVV10", "starting_structure": "a calculated one from the Alexandria database"}, "values": {"mean_charges_e": {"Np": 2.86, "O": -0.78, "Cl": -0.46}, "charges_of_unlike_sites_e": {"O1": -0.94, "O2": -0.73, "O3": -0.74, "Cl1": -0.5, "Cl2": -0.42}, "mean_basin_volumes_Å3": {"Np": 14.8, "O": 16.5, "Cl": 30.7}}, "ground_state": {"method": "r²SCAN+rVV10", "program": "our DFT code", "energy_above_hull_meV_per_atom": 104, "magnetic_order": "none"}, "notes_on_the_results": {"notes": ["The basins leave out 3% of the cell, where the density is under 0.001 electrons per bohr³.", "The remaining notes are on the crystal's structure and ground state.", "The crystal's relaxation moved far from the starting structure."]}, "run_times": {"this_property": ["Our DFT code, r²SCAN+rVV10 single point with Bader charges (11 atoms, 180 k-points): 25 s on 16 vCPUs (Intel Xeon)."]}}